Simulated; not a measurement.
{"formula": "RbSmSe2", "space_group": "R-3m", "property": "lattice thermal conductivity", "of": {"temperature_K": 300}, "method": {"name": "the phonons' Boltzmann equation with three-phonon, four-phonon and isotope scattering, and wave-like tunnelling between branches, on forces from r²SCAN+rVV10", "program": "Our DFT code, phono3py 4.13 and FourPhonon 1.3, with our own scripts for the force constants", "known_error": "In our test of r²SCAN near 300 K on 44 crystals that are bonded in three dimensions, it lay typically 13% above single crystals' measured values and 50% above polycrystals', and one in ten was off by a factor of 2."}, "notes": ["The conductivity is a mean over directions, for the perfect lattice as it is at 0 K, whether or not that survives to this temperature.", "The force constants were fitted to the forces in 108 randomly displaced supercells, with Born charges found by perturbation theory in our DFT code with r²SCAN.", "The strongest bonds set the cubic forces' share, which says little of a loosely held atom.", "The carriers' medians are weighted by the heat that each mode carries, and that of the free path needn't be the product of the other two. These medians follow whichever modes still carry the heat, so more scattering can raise them.", "Branches are counted from the lowest at each wavevector.", "The phonons' mesh has 3,969 wavevectors, and a listed mode's share of the heat is that of all its equivalent wavevectors together. The modes nearest Γ also stand for the longer waves that the mesh misses, so their shares, and those of the lowest frequencies, depend on the mesh.", "Tunnelling between branches is in the conductivity, and is left out of the shares of the heat and of the medians.", "The grains' walls are taken to scatter every phonon. The values by axis within one grain include tunnelling.", "The 4f levels of Sm, which scatter phonons and hold heat in a real crystal, are left out.", "Wavevectors q are in the reciprocal axes of the conventional cell.", "Our tests of these vibrations against measurement had no crystal with a partly filled 4f shell in the core.", "The remaining notes are on the crystal's structure and ground state.", "Sm is calculated as trivalent, with its 4f electrons held in the core, so their moment and levels are left out. Its PAW file is pslibrary's, regenerated with an added f projector that was set by agreement with VASP.", "Sm's empty 4f level may really lie below the conduction band, and narrow the gap.", "The gap in r²SCAN+rVV10 is usually too narrow, unless a real 4f level lies inside it."], "caution": "Some of these results are doubtful; see the notes after them.", "values": {"conductivity_W_per_m_K": 3.3, "conductivity_by_axis_W_per_m_K": {"a": 3.8, "b": 3.8, "c": 2.2}, "isotopically_pure_conductivity_W_per_m_K": 3.4, "conductivity_in_100_nm_grains_W_per_m_K": 2.5, "conductivity_by_axis_within_one_100_nm_grain_W_per_m_K": {"a": 3.0, "b": 3.0, "c": 1.5}, "frequency_below_which_heat_is_carried_in_100_nm_grains_cm-1": {"50%": 59, "90%": 135}, "percent_of_heat_by_the_lowest_three_branches_in_100_nm_grains": 71, "lattice_thermal_diffusivity_mm2_per_s": 2.5, "isochoric_heat_capacity_MJ_per_m3_K": 1.29, "heat_carriers": {"median_free_path_nm": 17, "median_speed_km_per_s": 1.7, "median_lifetime_ps": 10.0, "percent_of_heat_capacity_that_carries_half_the_heat": 5.3}, "frequency_below_which_heat_is_carried_cm-1": {"50%": 53, "90%": 107}, "percent_of_heat_by_frequency_cm-1": {"0 to 20": 14, "20 to 40": 17, "40 to 60": 28, "60 to 80": 19, "80 to 100": 8, "100 to 120": 4, "120 to 140": 1, "140 to 160": 4, "over 160": 3}, "percent_of_heat_by_branch": {"1": 29, "2": 26, "3": 21, "4": 3, "5": 8, "6": 3, "7 to 12": 9}, "modes_that_carry_the_most_heat": [{"branch": 1, "at": "q = (0, 1/21, 1/3)", "equivalent_wavevectors": 6, "frequency_cm-1": 14, "speed_km_per_s": 2.2, "lifetime_ps": 150, "percent_of_heat": 1.9}, {"branch": 3, "at": "q = (1/21, 0, 0)", "equivalent_wavevectors": 6, "frequency_cm-1": 17, "speed_km_per_s": 4.0, "lifetime_ps": 43, "percent_of_heat": 1.8}, {"branch": 2, "at": "q = (1/21, 0, 1/3)", "equivalent_wavevectors": 6, "frequency_cm-1": 14, "speed_km_per_s": 2.2, "lifetime_ps": 130, "percent_of_heat": 1.6}, {"branch": 2, "at": "q = (1/21, 0, 0)", "equivalent_wavevectors": 6, "frequency_cm-1": 10, "speed_km_per_s": 2.4, "lifetime_ps": 90, "percent_of_heat": 1.4}, {"branch": 3, "at": "q = (0, 0, 1/3)", "equivalent_wavevectors": 2, "frequency_cm-1": 17, "speed_km_per_s": 3.5, "lifetime_ps": 100, "percent_of_heat": 1.4}, {"branch": 1, "at": "q = (1/21, 0, 1/3)", "equivalent_wavevectors": 6, "frequency_cm-1": 12, "speed_km_per_s": 1.8, "lifetime_ps": 130, "percent_of_heat": 1.1}, {"branch": 1, "at": "q = (1/21, 0, 0)", "equivalent_wavevectors": 6, "frequency_cm-1": 9, "speed_km_per_s": 2.2, "lifetime_ps": 58, "percent_of_heat": 0.8}, {"branch": 3, "at": "q = (2/21, 1/21, 0)", "equivalent_wavevectors": 12, "frequency_cm-1": 43, "speed_km_per_s": 3.6, "lifetime_ps": 16, "percent_of_heat": 0.8}], "heat_capacity_weighted_anharmonic_linewidth_percent_of_frequency": 1.2, "cubic_forces_at_classical_thermal_displacements_percent_of_harmonic": 21, "four_phonon_percent_of_heat_carrying_phonons_scattering": 10, "tunnelling_percent_of_conductivity": 2}, "structure": {"cell": {"a": 4.277, "c": 23.718}, "sites": [["Rb", "3a", 0, 0, 0], ["Sm", "3b", 0, 0, 0.5], ["Se", "6c", 0, 0, 0.2337]], "relaxed_in": "r²SCAN+rVV10", "starting_structure": "a measured one from the Crystallography Open Database"}, "ground_state": {"method": "r²SCAN+rVV10", "program": "our DFT code", "energy_above_hull_meV_per_atom": 0, "magnetic_order_without_4f_moments": "none"}, "notes_on_the_results": {"notes": ["The conductivity would be 12% higher without four-phonon scattering, and 3% lower in the relaxation-time approximation.", "Our own correction for the longest sound waves, which phono3py's mesh samples poorly, gives 5% of the conductivity.", "By the fitted force constants, the lowest optical mode at Γ is 72 cm⁻¹, moving the atoms mostly perpendicular to c, with 74% of its kinetic energy on Rb and 23% on Sm; and the lowest mode of the waves that double the cell, at q = (0, 0, 3/2), is 35 cm⁻¹, moving the atoms mostly perpendicular to c, with 57% of its kinetic energy on Sm and 43% on Se. Under 40 cm⁻¹ the fit can be off by tens of cm⁻¹, and can hide a weak instability. A mode can be low because its atoms are heavy, so these shares needn't show which atom is held most loosely.", "A separate calculation of its harmonic spectrum, by frozen waves, found no imaginary mode at its own wavevectors."]}, "run_times": {"this_property": ["Drawing of randomly displaced supercells: 1 s on 4 vCPUs (AMD EPYC).", "Our DFT code, r²SCAN+rVV10 single point, 58 runs: from 9 s (20 atoms, 16 k-points) to 27 s (32 atoms, 18 k-points) on 16 vCPUs (AMD EPYC), summing to 13 min.", "Our DFT code, r²SCAN+rVV10 single point, 54 runs: from 12 s (16 atoms, 2×2×2 k-mesh) to 27 s (24 atoms, 9 k-points) on 4 vCPUs (AMD EPYC), summing to 18 min.", "Our DFT code, r²SCAN DFPT permittivity and Born charges with their ground state (4 atoms, 196 k-points, 256-point k-mesh for the field's response in a reduced basis, 672-point k-mesh for the sum of the electric susceptibility): 3.1 min on 4 vCPUs (AMD EPYC).", "phono3py and FourPhonon, phonon Boltzmann transport with three-phonon scattering and randomly sampled four-phonon processes, after a fit of force constants to given forces (4 atoms, 3,969 three-phonon q-points): 3.5 min on 16 vCPUs (Intel Xeon).", "Together these used 5.7 vCPU-hours."]}}